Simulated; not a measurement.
{"formula": "La2NiPdP2", "space_group": "P-6m2", "property": "optical response and colour of a metal", "method": {"name": "r²SCAN", "program": "dft", "known_error": "In our tests on 21 metals, its reflectance near 633 nm missed the measured one by 4 percentage points in the median, but by 19 to 28 in copper, TiN and AuAl₂, and in an earlier test by 38 in VN."}, "notes": ["The spectrum is that of independent particles, without local fields or spin–orbit coupling. The free electrons' damping isn't calculated, but taken as 0.1 eV. The transitions between bands are smeared by 0.1 eV, and their lifetimes, which would smooth peaks and dips, are left out.", "A reflectance is a flat surface's at normal incidence, and the colour is that of its mirror reflection in daylight. They and ε are means over polarisations. The film is free-standing and has that mean ε, and the sunlight is AM1.5G. The sphere is far smaller than the wavelength, and a value for a range is a mean over photon energy. The dip is the lowest clear local minimum from 390 to 750 nm, and its place is only rough.", "r²SCAN misplaces the f levels of La, so the transitions from or to them are unreliable.", "The lowest plasmon is taken as the first energy at which ε₁ rises through zero with an ε₂ under 2, or under 5 if that zero is sharp. The strongest peak of energy loss can lie far higher. Over 8 eV ε₁ often grazes zero, so the plasmon can be many eV wide, and another zero could have counted. Its energy hasn't been tested against measurement."], "structure": {"cell": {"a": 4.148, "c": 8.142}, "sites": [["La", "2g", 0, 0, 0.2443], ["Ni", "1c", "1/3", "2/3", 0], ["Pd", "1f", "2/3", "1/3", 0.5], ["P", "1d", "1/3", "2/3", 0.5], ["P", "1e", "2/3", "1/3", 0]], "relaxed_in": "r²SCAN", "starting_structure": "a calculated one from the Open Quantum Materials Database"}, "values": {"unscreened_plasma_energy_of_free_electrons_eV": 2.55, "least_unscreened_plasma_energy_over_polarisations_eV": 1.32, "polarisation_of_plasmon_and_onset": "across c", "lowest_plasmon_eV": 14.36, "interband_onset_eV": null, "reflectance_percent": {"450 nm": 35, "550 nm": 46, "633 nm": 40, "650 nm": 40}, "permittivity_at_633_nm": {"ε1": 8.3, "ε2": 12}, "dip_in_reflectance": {"wavelength_nm": 440, "reflectance_percent": 34}, "interband_ε2": {"0.5 eV": 10, "0.75 eV": 3.7, "1 eV": 7.4, "1.25 eV": 23, "1.5 eV": 19, "2 eV": 13, "3 eV": 9.6, "5 eV": 7.3}, "colour_CIELAB": {"L*": 72, "a*": -7, "b*": 9, "C*": 12}, "sunlight_absorbed_by_an_opaque_piece_percent": 56, "daylight_through_a_10_nm_film_percent": 29, "width_of_hyperbolic_range_eV": 0.18, "absorption_of_a_small_sphere_in_water_um2_per_um3": {"400 to 700 nm": 15, "700 to 1350 nm": 4.7}, "mean_interband_ε2_from_800_to_2500_nm": 12}, "ground_state": {"method": "r²SCAN", "program": "dft", "energy_above_hull_meV_per_atom": 26, "magnetic_order": "none"}, "notes_on_the_results": {"notes": ["The free electrons' plasma energy is 2.55 eV (3.0 across c and 1.3 along c). The plasmon is given for light polarised across c, where the crystal conducts best. That polarisation's ε₁ first rises through zero at 0.70 eV, but with an ε₂ of 7.5 that is too damped to count as a plasmon. The lowest zero that is sharp, or has little loss, is the plasmon at 14.36 eV.", "Up to 8 eV, the mean ε₂ of the transitions between bands has local peaks of 25 at 1.4 eV and 17 at 2.2 eV. For light polarised across c, the ε₂ of the transitions between bands is already over 1 at 0.3 eV, the lowest energy that is looked at, so no onset is given. A clear window, in which it stays under 1 just above the plasmon, is looked for only where the plasmon lies under 5 eV.", "At 633 nm, depending on the polarisation, it reflects 39% across c and 42% along c, a contrast of 3 points.", "Between 0.5 and 5 eV, a small sphere of it in water absorbs with its most prominent peak at 2.68 eV, where its cross-section for each volume is 22 μm² per μm³ and ε is 0.89 + 6.9i for the polarisation that absorbs most. By 5 eV that cross-section has risen further, to 48. The sphere's plasmon needs ε₁ near −3.5 and a small ε₂.", "From 0.39 eV to 0.57 eV the crystal is hyperbolic: ε₁ is negative for one polarisation and positive for another, and in both larger in size than ε₂. The loss matters least at 0.48 eV, where ε is −26 + 20i across c and 16 + 11i along c. Its lower end is set by the negative ε₁, and just beyond it ε is −40 + 40i across c. Its upper end is set by the negative ε₁, and just beyond it ε is −11 + 12i across c."]}, "run_times": {"this_property": ["r²SCAN single point with independent-particle optics (6 atoms, 726 k-points, 105 bands, k·p interpolation between the k-points): 65 s on 4 vCPUs (AMD EPYC)."]}}